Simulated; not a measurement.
{"formula": "BaCl2", "space_group": "Fm-3m", "property": "large polarons", "method": {"name": "r²SCAN+rVV10, by Fröhlich's model and Feynman's solution of it, from the band masses, the Born charges and the vibrations at Γ, with the response to a field in r²SCAN", "program": "dft", "known_error": "In our tests on six simple semiconductors and halides, the electrons' coupling lay within 20% of the value that follows from measurements in five (listed by Devreese, arXiv:cond-mat/0004497) and was half of it in CuCl (whose measured phonon we took from memory), and holes, edges of d or f bands and compounds of Pb, Bi or Po weren't tested."}, "notes": ["Masses are in electron masses, at the polar phonons' energy from each band edge, and α is the Fröhlich coupling. The model leaves out short-range forces, which can trap a carrier whatever its α.", "Here k is in the reciprocal vectors of the cell that is given.", "The remaining notes are on the crystal's structure and ground state.", "A real form can lie above another if it is made at high pressure or temperature. DFT can also misrank two forms, as r²SCAN puts rutile above anatase, and hcp Co above bcc.", "The gap of a halide in r²SCAN+rVV10 is typically 25 to 35% too narrow, by our tests."], "values": {"electron_frohlich_coupling": 4.65, "electron_polaron_binding_meV": 130, "electron_polaron_mass_m_e": 3.1, "hole_frohlich_coupling": 6.32, "hole_polaron_binding_meV": null, "hole_polaron_mass_m_e": null, "mean_longitudinal_polar_phonon_meV": 26}, "structure": {"cell": {"a": 7.291}, "sites": [["Ba", "4a", 0, 0, 0], ["Cl", "8c", 0.25, 0.25, 0.25]], "relaxed_in": "r²SCAN+rVV10", "starting_structure": "a measured one from the Crystallography Open Database"}, "ground_state": {"method": "r²SCAN+rVV10", "program": "dft", "energy_above_hull_meV_per_atom": 15, "magnetic_order": "none"}, "notes_on_the_results": {"notes": ["ε∞ is 2.80 and ε₀ is 6.77, and 1/ε∞ − 1/ε₀, as a mean over directions, is 0.209. The longitudinal polar modes that screen most lie at about 26 meV.", "Electrons, at X: the conductivity mass is 0.95, and α uses ⟨√m⟩² = 0.95. Summed over the polar modes, α is 4.65, and with a mean phonon of 26 meV the length √(ħ/2mω) is 12.4 Å. The polaron is bound by 130 meV, and its mass is 3.1. Another valley at Γ, 0.08 eV further from the gap, is left out.", "Holes, at X: the conductivity mass is 1.2, and α uses ⟨√m⟩² = 1.8. Summed over the polar modes, α is 6.32, and with a mean phonon of 26 meV the length √(ħ/2mω) is 9.1 Å. The polaron is bound by 186 meV, and its mass is 78. With the band's anisotropy, the coupling is taken to add to the polaron's mass as α = 9.03 would in a round band. By direction and band, the masses run from about 0.49 to 4.8 or more, so one mass stands for them only roughly. The polaron's binding and mass count as no value, since so strongly coupled a carrier may well trap itself and hop, which a large polaron's model doesn't describe. Another valley at a point near k = (0.4, 0.4, 0), 0.12 eV further from the gap, is left out.", "The remaining notes are on the crystal's structure and ground state.", "The crystal lies 15 meV per atom above another structure of this formula, a measured one (COD 1528836) in space group Pnma."]}, "run_times": {"this_property": ["r²SCAN+rVV10 finite-difference Γ-point phonons with their ground state (3 atoms, 5×5×5 k-mesh): 13 s on 4 vCPUs (AMD EPYC).", "r²SCAN DFPT permittivity and Born charges with their ground state (3 atoms, 5×5×5 k-mesh, further k-points of its own for the field's response): 9 s on 4 vCPUs (AMD EPYC).", "r²SCAN+rVV10 single point with band energies, 7 runs (3 atoms, 5×5×5 k-mesh): from 4 s (bands at 2 k-points) to 9 s (bands at 22 k-points) on 4 vCPUs (AMD EPYC), summing to 38 s.", "Together these used 4.0 vCPU-minutes."]}}